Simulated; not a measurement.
{"formula": "CsMnF4", "space_group": "P4/n", "property": "lattice thermal conductivity", "of": {"temperature_K": 300}, "method": {"name": "the phonons' Boltzmann equation with three-phonon, four-phonon and isotope scattering but none by spins, and wave-like tunnelling between branches, on forces from r²SCAN+U", "program": "The DFT code, phono3py 4.13 and FourPhonon 1.3, with our own scripts for the force constants", "known_error": "In our test of r²SCAN near 300 K on 7 crystals with such strongly damped phonons, it was typically a factor of 1.4 from the measured value, and mostly too low. None of those was a metal or a magnet, or held hydrogen."}, "notes": ["The crystal is taken as perfectly ordered, and any mixing of its elements on one kind of site, as in a solid solution, would usually lower the conductivity, and greatly if their masses differ widely.", "The conductivity is a mean over directions, for the perfect lattice as it is at 0 K, whether or not that survives to this temperature.", "The force constants were fitted to the forces in 58 randomly displaced supercells, with Born charges found by perturbation theory with PBEsol+U, on the crystal as relaxed in that, with a U of 3.9 eV on Mn.", "The forces are those of the ferromagnetic state that was calculated, at 0 K. Heat that the spins carry is left out, and so is their scattering of phonons. That scattering would lower the lattice's part, above all where the spins are disordered. In our test at 300 K, MnF₂, MnO and MnTe, and NiO and Fe₂O₃ with a U, came out at 0.7 to 1.4 times their measured conductivities, but Cr₂O₃ at 3.4 times.", "The strongest bonds set the cubic forces' share, which says little of a loosely held atom.", "The carriers' medians are weighted by the heat that each mode carries, and that of the free path needn't be the product of the other two. These medians follow whichever modes still carry the heat, so more scattering can raise them.", "Branches are counted from the lowest at each wavevector.", "The phonons' mesh has 343 wavevectors, and a listed mode's share of the heat is that of all its equivalent wavevectors together. The modes nearest Γ also stand for the longer waves that the mesh misses, so their shares, and those of the lowest frequencies, depend on the mesh. The four-phonon rates are sampled at random, so the lifetime and share of a mode that is scattered mostly that way can be far off.", "Tunnelling between branches is in the conductivity, and is left out of the shares of the heat and of the medians.", "An element's sites are numbered in the order in which the structure lists them.", "The heat capacity and the diffusivity too are the vibrations' alone.", "Wavevectors q are in the reciprocal axes of the conventional cell.", "The remaining notes are on the crystal's structure and ground state.", "In our tests on five chlorides and bromides, the gap in r²SCAN with a U was up to 1.5 eV too narrow. We have tested no fluoride, whose gap may be several eV too narrow.", "r²SCAN+U can choose the wrong magnetic order, or give one to a crystal that really has none."], "caution": "Some of these results are doubtful; see the notes after them.", "values": {"conductivity_W_per_m_K": 0.93, "conductivity_by_axis_W_per_m_K": {"a": 1.1, "b": 1.1, "c": 0.59}, "isotopically_pure_conductivity_W_per_m_K": 0.93, "conductivity_in_100_nm_grains_W_per_m_K": 0.9, "conductivity_by_axis_within_one_100_nm_grain_W_per_m_K": {"a": 1.1, "b": 1.1, "c": 0.54}, "frequency_below_which_heat_is_carried_in_100_nm_grains_cm-1": {"50%": 109, "90%": 563}, "percent_of_heat_by_the_lowest_three_branches_in_100_nm_grains": 19, "lattice_thermal_diffusivity_mm2_per_s": 0.44, "isochoric_heat_capacity_MJ_per_m3_K": 2.14, "heat_carriers": {"median_free_path_nm": 1.1, "median_speed_km_per_s": 1.7, "median_lifetime_ps": 0.68, "percent_of_heat_capacity_that_carries_half_the_heat": 9.2}, "frequency_below_which_heat_is_carried_cm-1": {"50%": 104, "90%": 562}, "percent_of_heat_by_frequency_cm-1": {"0 to 100": 49, "100 to 200": 22, "200 to 300": 9, "300 to 400": 3, "400 to 500": 2, "500 to 600": 6, "600 to 700": 9}, "percent_of_heat_by_branch": {"1": 9, "2": 8, "3": 3, "4": 7, "5": 2, "6": 3, "7 to 72": 68}, "modes_that_carry_the_most_heat": [{"branch": 4, "at": "q = (0, 0, 1/7)", "equivalent_wavevectors": 2, "frequency_cm-1": 29, "speed_km_per_s": 3.6, "lifetime_ps": 14, "percent_of_heat": 4.4}, {"branch": 1, "at": "q = (1/7, 0, 0)", "equivalent_wavevectors": 4, "frequency_cm-1": 11, "speed_km_per_s": 1.9, "lifetime_ps": 18, "percent_of_heat": 2.3}, {"branch": 2, "at": "q = (1/7, 0, 1/7)", "equivalent_wavevectors": 8, "frequency_cm-1": 23, "speed_km_per_s": 2.1, "lifetime_ps": 5.3, "percent_of_heat": 1.6}, {"branch": 1, "at": "q = (1/7, 0, 1/7)", "equivalent_wavevectors": 8, "frequency_cm-1": 18, "speed_km_per_s": 1.8, "lifetime_ps": 5.7, "percent_of_heat": 1.4}, {"branch": 2, "at": "q = (1/7, 0, 0)", "equivalent_wavevectors": 4, "frequency_cm-1": 12, "speed_km_per_s": 1.9, "lifetime_ps": 10, "percent_of_heat": 1.3}, {"branch": 4, "at": "q = (1/7, 0, 1/7)", "equivalent_wavevectors": 8, "frequency_cm-1": 35, "speed_km_per_s": 2.3, "lifetime_ps": 2.6, "percent_of_heat": 1.0}, {"branch": 1, "at": "q = (1/7, 1/7, 0)", "equivalent_wavevectors": 4, "frequency_cm-1": 16, "speed_km_per_s": 1.8, "lifetime_ps": 7.9, "percent_of_heat": 0.8}, {"branch": 2, "at": "q = (1/7, 1/7, 1/7)", "equivalent_wavevectors": 8, "frequency_cm-1": 25, "speed_km_per_s": 1.9, "lifetime_ps": 3.2, "percent_of_heat": 0.7}], "heat_capacity_weighted_anharmonic_linewidth_percent_of_frequency": 6.6, "cubic_forces_at_classical_thermal_displacements_percent_of_harmonic": 21, "four_phonon_percent_of_heat_carrying_phonons_scattering": 29, "tunnelling_percent_of_conductivity": 39}, "structure": {"origin_choice": 2, "cell": {"a": 7.973, "c": 6.333}, "sites": [["Cs", "2a", 0.25, 0.75, 0], ["Cs", "2c", 0.25, 0.25, 0.0574], ["Mn", "4e", 0, 0, 0.5], ["F", "8g", 0.0033, 0.7324, 0.5517], ["F", "8g", 0.0253, 0.4653, 0.784]], "relaxed_in": "r²SCAN+U (U = 1.7 eV on Mn)", "starting_structure": "a calculated one from the Materials Project"}, "ground_state": {"method": "r²SCAN+U", "program": "dft", "energy_above_hull_meV_per_atom": 0, "magnetic_order": "ferromagnetic", "kind_of_order_is_decided_in_this_method": false}, "notes_on_the_results": {"notes": ["The conductivity would be 34% higher without four-phonon scattering, and unchanged in the relaxation-time approximation.", "Our own correction for the longest sound waves, which phono3py's mesh samples poorly, gives 4% of the conductivity.", "The grains' walls are taken to scatter every phonon. The conductivity in grains includes 0.36 W/(m K) of tunnelling, which was calculated again with the walls' scattering added to the modes' widths. The values by axis within one grain include tunnelling.", "Tunnelling isn't calculated again for the mean values without four-phonon scattering and with one isotope of each element, but is held at 0.36 W/(m K).", "By the fitted force constants, the lowest optical mode at Γ is 27 cm⁻¹, with 64% of its kinetic energy on Cs (64% on Cs1) and 36% on F (26% on F1 and 10% on F2); and the lowest mode of the waves that double the cell, at X, is 33 cm⁻¹, with 83% of its kinetic energy on Cs (66% on Cs1 and 16% on Cs2) and 11% on F. Under 40 cm⁻¹ the fit can be off by tens of cm⁻¹, and can hide a weak instability. A mode can be low because its atoms are heavy, so these shares needn't show which atom is held most loosely.", "At 300 K its phonons are strongly damped. Heat then also shifts their frequencies, which is left out, and can change the value by a third or more.", "A separate calculation of its harmonic spectrum, by frozen waves, found no imaginary mode at its own wavevectors.", "The remaining notes are on the crystal's structure and ground state.", "The magnetic order is undecided, since the lowest states are too close to rank with confidence.", "The gap depends on the order: in r²SCAN+U and on the same k-points, another state, with opposed spins and no net moment, has a gap that is 0.09 eV wider."]}, "run_times": {"this_property": ["Drawing of randomly displaced supercells: 2 s on 4 vCPUs (AMD EPYC).", "r²SCAN+U single point, 62 runs (spin-polarised): from 19 s (72 atoms, 4 k-points) to 2.0 min (120 atoms, 2×2×2 k-mesh) on 16 vCPUs (AMD EPYC), summing to 42 min.", "PBEsol+U single point, 4 runs (24 atoms, spin-polarised): from 14 s (3×3×3 k-mesh, light settings) to 18 s (24 k-points) on 4 vCPUs (AMD EPYC), summing to 64 s.", "PBEsol+U single point (24 atoms, 96 k-points, spin-polarised): 15 s on 16 vCPUs (AMD EPYC).", "PBEsol+U search for the lowest filling of the orbitals, 2 runs (24 atoms, 8 k-points, spin-polarised, light settings): 13 to 17 s each on 4 vCPUs (AMD EPYC).", "PBEsol+U relaxation (24 atoms, 24 k-points, spin-polarised, 7 steps): 18 s on 16 vCPUs (AMD EPYC).", "PBEsol+U single point with band energies, 3 runs (24 atoms, 96 k-points, spin-polarised): from 16 s (bands at 19 k-points) to 18 s (bands at 28 k-points) on 16 vCPUs (AMD EPYC), summing to 51 s.", "PBEsol+U DFPT permittivity and Born charges with their ground state (24 atoms, 48 k-points, further k-points of its own for the field's response, spin-polarised): 68 s on 16 vCPUs (AMD EPYC).", "phono3py and FourPhonon, phonon Boltzmann transport with three-phonon scattering and randomly sampled four-phonon processes, after a fit of force constants to given forces (24 atoms, 343 three-phonon q-points): 3.8 min on 16 vCPUs (AMD EPYC).", "Together these used 13 vCPU-hours."]}}